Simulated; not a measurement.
{"formula": "Ca2InAlS5", "space_group": "Cmc2_1", "property": "band gap under pressure", "method": {"name": "r²SCAN, from cells of slightly less and more volume with the shape and atoms relaxed, at 0 K", "program": "dft", "known_error": "In our tests of r²SCAN on nine mostly stiff crystals without moments, the gap's dE/d ln V was on average 1.0 eV from the measured one and its dE/dP 7 meV per GPa, though a soft crystal's error per GPa can be many times that."}, "notes": ["The remaining notes are on the crystal's structure and ground state.", "The gap in r²SCAN is typically 20 to 30% too narrow, by our tests."], "structure": {"cell": {"a": 3.785, "b": 17.015, "c": 12.076}, "sites": [["Ca", "4a", 0, 0.106, 0], ["Ca", "4a", 0, 0.1275, 0.3491], ["In", "4a", 0, 0.2147, 0.634], ["Al", "4a", 0, 0.4409, 0.2347], ["S", "4a", 0, 0.045, 0.6301], ["S", "4a", 0, 0.2824, 0.987], ["S", "4a", 0, 0.3127, 0.284], ["S", "4a", 0, 0.3609, 0.6675], ["S", "4a", 0, 0.4981, 0.8955]], "relaxed_in": "r²SCAN", "starting_structure": "a calculated one from the Alexandria database"}, "values": {"gap_slope_with_pressure_meV_per_GPa": 28.6, "gap_slope_with_log_volume_eV": -1.34, "least_direct_gap_slope_with_log_volume_eV": -3.18, "hydrostatic_bulk_modulus_GPa": 46.8}, "ground_state": {"method": "r²SCAN", "program": "dft", "energy_above_hull_meV_per_atom": 37, "band_gap_eV": 2.51, "magnetic_order": "none"}, "notes_on_the_results": {"notes": ["With 2% less and more volume (steps of 0.02 in ln V), and the shape and atoms relaxed, the pressure changes by +1.02 and −0.85 GPa, which is a bulk modulus of 46.8 GPa. Each 1% of volume changes a by 0.21%, b by 0.16% and c by 0.62%.", "The r²SCAN gap changes by +26 meV when squeezed and by −28 meV when stretched, so dE/d ln V is −1.34 eV and dE/dP is 28.6 meV per GPa.", "The least direct gap changes by +66 meV when squeezed and by −61 meV when stretched, so its dE/d ln V is −3.18 eV and its dE/dP is 68.0 meV per GPa."]}, "run_times": {"this_property": ["r²SCAN relaxation in a fixed cell, 6 runs (18 atoms, 120 k-points): from 23 s (4 steps) to 1.8 min (5 steps) on 16 vCPUs, summing to 4.2 min.", "r²SCAN single point with band energies, 3 runs (18 atoms, 24 k-points, bands at 58 k-points): 14 to 17 s each on 16 vCPUs (AMD EPYC), summing to 46 s.", "Together these used 80 vCPU-minutes."]}}